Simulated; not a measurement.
{"formula": "Hg4CdSe5", "space_group": "I-4m2", "property": "relaxed structure and formation energy", "method": {"name": "r²SCAN+rVV10", "program": "our DFT code", "known_error": "On compounds with a large volume per atom in our tests, it missed measured formation enthalpies by 0.06 eV per atom and volumes by 1.7% on average. Its competing phases and elements may have used any of our builds. Put on one zero, their energies agreed within 0.13 meV per atom in nine of ten, but about one magnetic run in fifty ended in another state."}, "notes": ["A learned potential took the relaxation's first steps, and DFT finished it. No distortion of lower symmetry was looked for, except any that an order of spins or orbitals brings, so the crystal may be unstable against one.", "The values with spin–orbit coupling rest on a further run, with no atom moved. All the others leave it out. In our tests on six compounds, our DFT code and VASP differed by 0.01 eV per atom on average in the coupling's effect on the formation energy.", "The hull is built from a list of measured and predicted phases of these elements, in the same method. Most of those were relaxed by a learned potential and then loosely by DFT, which in a few left the potential's cell as it was.", "A label such as Hg1 counts that element's sites, in the structure's order.", "The formation energy is relative to solid Hg, hcp Cd and trigonal Se.", "The relaxed crystal is itself among the listed phases, one from the Materials Project."], "caution": "Some of these results are doubtful; see the notes after them.", "structure": {"cell": {"a": 4.34, "c": 30.659}, "sites": [["Hg", "4e", 0, 0, 0.1998], ["Hg", "4e", 0, 0, 0.4005], ["Cd", "2a", 0, 0, 0], ["Se", "2c", 0, 0.5, 0.25], ["Se", "4f", 0, 0.5, 0.0491], ["Se", "4f", 0, 0.5, 0.6496]], "relaxed_in": "r²SCAN+rVV10", "before_relaxation": {"source": "a calculated one from the Materials Project", "space_group": "I-4m2", "cell": {"a": 4.43, "c": 31.298}, "sites": [["Hg", "4e", 0, 0, 0.2], ["Hg", "4e", 0, 0, 0.4001], ["Cd", "2a", 0, 0, 0], ["Se", "2c", 0, 0.5, 0.25], ["Se", "4f", 0, 0.5, 0.0493], ["Se", "4f", 0, 0.5, 0.65]]}}, "values": {"formation_energy_eV_per_atom": -0.327, "energy_above_hull_meV_per_atom": 22, "cohesive_energy_eV_per_atom": 2.11, "band_gap_eV": 0.0, "states_at_fermi_level_per_eV_per_atom": 0.004, "unenhanced_sommerfeld_coefficient_mJ_per_K2_per_mol_of_atoms": 0.01, "density_g_per_cm3": 7.53, "volume_Å3_per_atom": 28.88, "magnetic_order": "none", "formation_energy_with_spin_orbit_eV_per_atom": -0.337, "band_gap_with_spin_orbit_eV": 0.0, "states_at_fermi_level_with_spin_orbit_per_eV_per_atom": 0.0, "dimensions_of_bonding": 3, "is_polar": false, "nearest_neighbours_Å": {"Cd–Se": 2.64, "Hg–Se": 2.66}, "neighbours": {"Hg1": "4 Se at 2.66 Å [HgSe₄ tetrahedron]", "Hg2": "4 Se at 2.66 Å [HgSe₄ tetrahedron]", "Cd": "4 Se at 2.64 Å [CdSe₄ tetrahedron]", "Se1": "4 Hg at 2.66 Å", "Se2": "2 Cd at 2.64 Å and 2 Hg at 2.66 Å", "Se3": "4 Hg at 2.66 Å"}, "lowest_mixture_of_other_formulas": [{"formula": "HgSe", "space_group": "P3_221", "share_of_atoms": 0.8, "formation_energy_eV_per_atom": -0.254, "structure_is_from": "the Materials Project"}, {"formula": "CdSe", "space_group": "P6_3mc", "share_of_atoms": 0.2, "formation_energy_eV_per_atom": -0.726, "structure_is_from": "the Materials Project"}], "energy_above_that_mixture_meV_per_atom": 22}, "notes_on_the_results": {"notes": ["The states at the Fermi level are averaged over about 0.1 eV. The mesh of k-points doesn't resolve so few, so they and the Sommerfeld coefficient are only rough.", "Through its 4 Se, Hg1 shares corners with 12 Hg (Hg–Se–Hg 109 to 110°). Through its 4 Se, Hg2 shares corners with 8 Hg (Hg–Se–Hg 109 to 110°) and 4 Cd. Through its 4 Se, Cd shares corners with 8 Hg and 4 Cd (Cd–Se–Cd 110°).", "The HgSe in the mixture lies 24 meV per atom below its usual form, which is in space group F-43m (COD 9000047).", "Learned potentials relaxed some other structures of this formula and put them higher, and DFT didn't calculate them. The nearest is in space group R-3m, and is estimated to lie about 105 meV per atom higher.", "No lower state came from starting with parallel spins.", "Any gap is under 0.05 eV, as the valence and conduction bands touch or nearly do. They are at most 0.01 eV apart.", "With spin–orbit coupling any gap is at most 0.01 eV.", "Its bands, in r²SCAN+rVV10, touch or overlap only slightly, and that functional can close a real gap."]}, "run_times": {"relaxation_and_ground_state": ["Our DFT code, r²SCAN+rVV10 single point, 5 runs (10 atoms): from 10 s (128 k-points, light settings) to 53 s (324 k-points) on 4 vCPUs (Intel Xeon), summing to 2.7 min.", "Our DFT code, r²SCAN+rVV10 relaxation (10 atoms, 144 k-points, 5 steps): 59 s on 4 vCPUs (Intel Xeon Platinum 8375C).", "Our DFT code, r²SCAN+rVV10 single point with band energies, 2 runs (10 atoms, 243 k-points): 42 s (bands at 91 k-points) and 97 s (bands at 3 k-points) on 4 vCPUs (AMD EPYC).", "Our DFT code, r²SCAN+rVV10 single point with band energies (10 atoms, 243 k-points, bands at 292 k-points): 4 s on one H100 GPU.", "Our DFT code, r²SCAN+rVV10 single point with density of states (10 atoms, 81 k-points, 648-point k-mesh for the density of states): 79 s on 4 vCPUs (Intel Xeon 6975P-C).", "Our DFT code, r²SCAN+rVV10+SOC single point with density of states (10 atoms, 81 k-points, 648-point k-mesh for the density of states): 7.2 min on 4 vCPUs (Intel Xeon 6975P-C).", "Our DFT code, r²SCAN+rVV10+SOC single point with band energies (10 atoms, 81 k-points, bands at 8 k-points): 59 s on 4 vCPUs (Intel Xeon 6975P-C).", "Together these used 62 vCPU-minutes and 4 s of an H100."]}}